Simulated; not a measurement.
{"formula": "Nb2O(PO4)2", "space_group": "Cmce", "property": "Bader charges", "method": {"name": "r²SCAN, with Bader's analysis of the density", "program": "our DFT code", "known_error": "In our tests on over 100 crystals, our DFT code's and VASP's mean charges of an element differed by 0.01 e in the median, and by about 0.3 e at most, in perchlorates, where our DFT code's match a calculation with all the electrons."}, "notes": ["Sites are numbered by element in the order of the structure's list, and are given only where an element's atoms differ by 0.05 e or more.", "A Bader charge is not an oxidation state: in a salt it's usually smaller, and in an alloy it also counts how the atoms share the space.", "Our own script averages the atoms' charges, and gives any maximum of the density on a bond between two like atoms of a non-metal or metalloid to those atoms.", "The remaining notes are on the crystal's structure and ground state.", "r²SCAN can choose the wrong magnetic order, or give one to a crystal that really has none."], "caution": "The crystal's structure or ground state is in some doubt; see the notes after the results.", "structure": {"cell": {"a": 6.542, "b": 8.58, "c": 11.707}, "sites": [["Nb", "8f", 0, 0.2038, 0.0584], ["P", "8f", 0, 0.1061, 0.3513], ["O", "4a", 0, 0, 0], ["O", "8f", 0, 0.0643, 0.6218], ["O", "8f", 0, 0.1346, 0.2245], ["O", "16g", 0.1765, 0.1962, 0.4135]], "relaxed_in": "r²SCAN", "starting_structure": "a calculated one from the Materials Project"}, "values": {"mean_charges_e": {"Nb": 2.6, "P": 3.9, "O": -1.44}, "charges_of_unlike_sites_e": {"O1": -1.08, "O2": -1.53, "O3": -1.5, "O4": -1.47}, "mean_basin_volumes_Å3": {"Nb": 10.2, "P": 2.8, "O": 15.0}}, "ground_state": {"method": "r²SCAN", "program": "our DFT code", "energy_above_hull_meV_per_atom": 73, "magnetic_order": "antiferromagnetic"}, "notes_on_the_results": {"notes": ["The remaining notes are on the crystal's structure and ground state.", "Without a U, the gap in r²SCAN of a compound with moments on an open d shell can be several times too narrow."]}, "run_times": {"this_property": ["Our DFT code, r²SCAN single point with Bader charges (52 atoms, 72 k-points, spin-polarised): 65 s on 16 vCPUs (AMD EPYC)."]}}